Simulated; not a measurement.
{"material": "amorphous Sr₀.₆Zn₀.₄O₁ on monolayer MoSe₂", "family": "amorphous insulators on monolayer channels", "design": {"channel": "MoSe2", "host": "Sr", "guest": "Zn", "share": 0.4, "nitrogen": 0}, "what": "one cell of amorphous Sr₀.₆Zn₀.₄O₁", "formula": "Sr34Zn23O57", "method": "Quenched from the melt with the learned potential PET-MAD, which also gave the vibrations, and relaxed with its cell in r²SCAN (our DFT code). The gap with vibrations is from one snapshot, so its difference from the gap at rest is noisy. A gap is at Γ. It passes over one filled level for every 20 anions, and up to as many empty ones that are spread over fewer than ten atoms. The optical permittivity is from r²SCAN in VASP.", "check_against_measurements": {"summary": "This method failed its check, against 20 barriers for holes by photoemission on MoS₂ and WS₂ of one or more layers. A change of insulator was 1.31 eV off (root mean square), where 0.5 was allowed and predicting no change gives 1.28. The values were 1.0 eV off, and the worst, one each of TiO₂ and ZnO, 2.5 eV. Three changes of channel on silica were 0.95 eV off, against 0.57. Six conduction edges by internal photoemission were from 0.4 eV too low to 1.4 eV too high. These figures are from before hydrogen was tethered to the anions in the melt. The channel's gap, which the barrier for electrons subtracts, is unchecked, as are the density, the permittivity and the bonds.", "properties": {}}, "caveats": ["By our own rule, a cell is partly crystallised if its cations' strongest Bragg peak is over half a perfect crystal's. Glassy ones have 0.15 to 0.4 of it, and some lie between.", "The hybrid's gaps of these glasses can miss those of real films by about 2 eV either way. Silica's is 9.9 eV against a measured 8.9 (Afanas'ev and Stesmans, 2000)."], "quench_ps": 14.1, "partly_crystallised": false, "density_g_cm3": 4.668, "optical_permittivity_zz": 3.496, "gap_ev": {"r2scan": 2.307, "hse06": 3.373, "dielectric_dependent_pbe0": 4.42, "dielectric_dependent_pbe0_with_vibrations": 4.325}, "cations": {"Sr": {"anions_around": 5.324, "median_bond_angstrom": 2.516}, "Zn": {"anions_around": 3.913, "median_bond_angstrom": 1.986}}, "largest_force_left_ev_angstrom": 0.034, "structure_from_learned_potential": {"lattice_angstrom": [[12.42, 0.0, 0.0], [0.0, 12.42, 0.0], [0.0, 0.0, 12.42]], "sites_fractional": [["O", 0.9743, 0.6998, 0.7368], ["O", 0.3267, 0.8181, 0.2709], ["Zn", 0.3359, 0.9588, 0.9493], ["O", 0.3171, 0.3874, 0.6596], ["Sr", 0.3814, 0.684, 0.8882], ["Sr", 0.8178, 0.5969, 0.5077], ["Sr", 0.7324, 0.2947, 0.6641], ["Sr", 0.8467, 0.7863, 0.188], ["O", 0.1092, 0.8181, 0.4471], ["Zn", 0.5536, 0.0077, 0.7266], ["O", 0.8978, 0.9291, 0.8053], ["Sr", 0.0733, 0.8145, 0.8652], ["Zn", 0.3608, 0.6426, 0.6075], ["O", 0.6206, 0.5951, 0.0676], ["O", 0.6753, 0.0461, 0.8149], ["Zn", 0.3542, 0.3495, 0.9638], ["Sr", 0.6446, 0.257, 0.0845], ["O", 0.1669, 0.5157, 0.2816], ["O", 0.2732, 0.698, 0.7226], ["Sr", 0.9716, 0.1688, 0.5549], ["O", 0.1178, 0.2977, 0.4094], ["Sr", 0.5003, 0.2382, 0.3351], ["Zn", 0.8115, 0.0422, 0.7168], ["Sr", 0.2538, 0.3383, 0.2727], ["Zn", 0.4291, 0.4566, 0.7482], ["O", 0.0453, 0.7975, 0.1858], ["Sr", 0.2166, 0.8263, 0.1039], ["Zn", 0.2635, 0.8188, 0.411], ["O", 0.746, 0.3034, 0.9229], ["O", 0.3789, 0.5841, 0.2], ["Zn", 0.0808, 0.9401, 0.5558], ["O", 0.6535, 0.8409, 0.1283], ["O", 0.5592, 0.3718, 0.7345], ["Sr", 0.7192, 0.5011, 0.2219], ["O", 0.3072, 0.1632, 0.3396], ["O", 0.5358, 0.1219, 0.1825], ["O", 0.3887, 0.433, 0.3802], ["O", 0.88, 0.1779, 0.7663], ["O", 0.3417, 0.0339, 0.0926], ["Sr", 0.529, 0.4474, 0.5263], ["Sr", 0.2245, 0.5309, 0.0882], ["Sr", 0.6881, 0.0081, 0.2218], ["Zn", 0.6922, 0.7185, 0.016], ["Zn", 0.9003, 0.8322, 0.6723], ["O", 0.1314, 0.8948, 0.6937], ["O", 0.1038, 0.0579, 0.4567], ["Zn", 0.7466, 0.3436, 0.405], ["O", 0.8937, 0.5923, 0.2397], ["Sr", 0.1789, 0.5328, 0.8166], ["O", 0.1409, 0.1702, 0.6644], ["Sr", 0.058, 0.666, 0.3271], ["Sr", 0.0546, 0.0776, 0.8098], ["Zn", 0.8043, 0.8438, 0.8833], ["O", 0.3683, 0.4903, 0.8952], ["O", 0.6222, 0.2791, 0.4804], ["O", 0.5285, 0.879, 0.639], ["O", 0.7578, 0.0947, 0.052], ["Sr", 0.3226, 0.8977, 0.6963], ["Sr", 0.9089, 0.1954, 0.1275], ["O", 0.686, 0.4962, 0.4152], ["Zn", 0.767, 0.1496, 0.8999], ["Sr", 0.0225, 0.9479, 0.3143], ["O", 0.4284, 0.0095, 0.8345], ["Sr", 0.7569, 0.9304, 0.4906], ["O", 0.3309, 0.9333, 0.4974], ["O", 0.1925, 0.6812, 0.9652], ["O", 0.4741, 0.1045, 0.6158], ["Sr", 0.6254, 0.7321, 0.6972], ["O", 0.8529, 0.7564, 0.9983], ["O", 0.5704, 0.0228, 0.4053], ["O", 0.0127, 0.548, 0.4947], ["Sr", 0.9536, 0.5974, 0.0392], ["Sr", 0.6514, 0.4673, 0.8978], ["O", 0.4779, 0.2551, 0.9745], ["O", 0.0743, 0.4633, 0.9648], ["Sr", 0.5832, 0.9488, 0.9683], ["O", 0.6584, 0.79, 0.8766], ["O", 0.5657, 0.3719, 0.2127], ["O", 0.2798, 0.6451, 0.4782], ["Zn", 0.1369, 0.3239, 0.9671], ["Sr", 0.1944, 0.4407, 0.5158], ["Sr", 0.1758, 0.1217, 0.0633], ["Zn", 0.4332, 0.1494, 0.0705], ["Sr", 0.9726, 0.4105, 0.342], ["Sr", 0.275, 0.1255, 0.5317], ["Sr", 0.1134, 0.7032, 0.6003], ["O", 0.4101, 0.8278, 0.0069], ["O", 0.7444, 0.1015, 0.5866], ["O", 0.2492, 0.2704, 0.8656], ["Zn", 0.4817, 0.9586, 0.5151], ["Sr", 0.3949, 0.0004, 0.2809], ["O", 0.8238, 0.4865, 0.6757], ["O", 0.2514, 0.3289, 0.0833], ["Sr", 0.4882, 0.7395, 0.1615], ["O", 0.8107, 0.3209, 0.2562], ["O", 0.0624, 0.1181, 0.2168], ["Zn", 0.1396, 0.1569, 0.3434], ["Zn", 0.3064, 0.5758, 0.3401], ["O", 0.9261, 0.9629, 0.5852], ["Sr", 0.4348, 0.2132, 0.782], ["Zn", 0.4661, 0.4721, 0.2344], ["O", 0.8343, 0.5298, 0.9064], ["O", 0.0259, 0.2148, 0.9714], ["Zn", 0.6062, 0.1315, 0.5276], ["Zn", 0.8776, 0.592, 0.7773], ["O", 0.0771, 0.4157, 0.6961], ["O", 0.7804, 0.7639, 0.5953], ["Sr", 0.9258, 0.3544, 0.8578], ["Zn", 0.1914, 0.3014, 0.7224], ["Zn", 0.9567, 0.4359, 0.6005], ["O", 0.1781, 0.9611, 0.9427], ["O", 0.487, 0.5916, 0.6708], ["O", 0.8749, 0.3365, 0.5048], ["O", 0.8334, 0.9278, 0.3169]]}, "structure_after_r2scan": {"lattice_angstrom": [[12.2, -0.155, 0.321], [-0.155, 12.813, 0.024], [0.321, 0.024, 12.288]], "sites_fractional": [["O", 0.9779, 0.6941, 0.7465], ["O", 0.3125, 0.8284, 0.2677], ["Zn", 0.3381, 0.9551, 0.9476], ["O", 0.2799, 0.4642, 0.6844], ["Sr", 0.3724, 0.6766, 0.8848], ["Sr", 0.8151, 0.5973, 0.4926], ["Sr", 0.7207, 0.2664, 0.6656], ["Sr", 0.8391, 0.7841, 0.2016], ["O", 0.104, 0.8188, 0.4565], ["Zn", 0.5839, 0.0156, 0.7029], ["O", 0.913, 0.9113, 0.8054], ["Sr", 0.0929, 0.8212, 0.8478], ["Zn", 0.342, 0.6213, 0.6241], ["O", 0.6137, 0.6147, 0.1107], ["O", 0.6927, 0.0308, 0.8139], ["Zn", 0.3678, 0.3465, 0.9711], ["Sr", 0.6467, 0.2631, 0.0595], ["O", 0.1662, 0.5078, 0.2876], ["O", 0.2556, 0.7096, 0.7288], ["Sr", 0.9926, 0.1906, 0.559], ["O", 0.106, 0.2933, 0.4065], ["Sr", 0.5002, 0.2741, 0.3199], ["Zn", 0.827, 0.0304, 0.7087], ["Sr", 0.2586, 0.34, 0.2765], ["Zn", 0.4144, 0.4575, 0.7673], ["O", 0.036, 0.7961, 0.1986], ["Sr", 0.2063, 0.827, 0.1023], ["Zn", 0.2648, 0.8139, 0.4161], ["O", 0.7315, 0.2937, 0.8733], ["O", 0.3764, 0.5895, 0.1953], ["Zn", 0.0788, 0.9405, 0.5625], ["O", 0.6452, 0.8526, 0.122], ["O", 0.5308, 0.363, 0.7239], ["Sr", 0.7241, 0.4961, 0.2253], ["O", 0.3135, 0.1698, 0.3447], ["O", 0.5405, 0.1387, 0.1872], ["O", 0.3735, 0.4273, 0.407], ["O", 0.8929, 0.1653, 0.7572], ["O", 0.3491, 0.0235, 0.0947], ["Sr", 0.5234, 0.4452, 0.5363], ["Sr", 0.228, 0.5235, 0.0869], ["Sr", 0.6886, 0.0156, 0.2093], ["Zn", 0.6843, 0.7225, 0.0269], ["Zn", 0.8948, 0.8266, 0.6713], ["O", 0.1536, 0.9383, 0.6942], ["O", 0.105, 0.0588, 0.4635], ["Zn", 0.747, 0.3423, 0.4113], ["O", 0.8927, 0.596, 0.2627], ["Sr", 0.1405, 0.5494, 0.8159], ["O", 0.1613, 0.1997, 0.6615], ["Sr", 0.0687, 0.6665, 0.328], ["Sr", 0.0696, 0.0837, 0.8092], ["Zn", 0.8194, 0.8237, 0.8878], ["O", 0.3906, 0.4925, 0.9273], ["O", 0.6132, 0.2742, 0.4756], ["O", 0.5535, 0.8791, 0.6289], ["O", 0.772, 0.1171, 0.0456], ["Sr", 0.3416, 0.8931, 0.6932], ["Sr", 0.9193, 0.1905, 0.1443], ["O", 0.6819, 0.4869, 0.4159], ["Zn", 0.7781, 0.1425, 0.8889], ["Sr", 0.0238, 0.9467, 0.3215], ["O", 0.4368, 0.0029, 0.8304], ["Sr", 0.7508, 0.9294, 0.488], ["O", 0.3393, 0.9242, 0.4929], ["O", 0.1722, 0.6741, 0.9742], ["O", 0.4704, 0.0906, 0.6112], ["Sr", 0.6289, 0.7266, 0.6925], ["O", 0.8476, 0.7453, 0.0123], ["O", 0.5783, 0.0122, 0.3931], ["O", 0.0082, 0.5441, 0.5029], ["Sr", 0.9617, 0.6019, 0.0447], ["Sr", 0.6583, 0.4609, 0.8481], ["O", 0.476, 0.2398, 0.9675], ["O", 0.0727, 0.455, 0.9767], ["Sr", 0.5818, 0.9306, 0.9488], ["O", 0.6676, 0.7701, 0.875], ["O", 0.5593, 0.3891, 0.1733], ["O", 0.2799, 0.6425, 0.4794], ["Zn", 0.1424, 0.3239, 0.9726], ["Sr", 0.1861, 0.4378, 0.5138], ["Sr", 0.187, 0.1215, 0.063], ["Zn", 0.442, 0.1392, 0.0738], ["Sr", 0.9764, 0.4164, 0.3435], ["Sr", 0.2806, 0.1088, 0.537], ["Sr", 0.1086, 0.6921, 0.5922], ["O", 0.4027, 0.8202, 0.9963], ["O", 0.7132, 0.0868, 0.5963], ["O", 0.2618, 0.2867, 0.8598], ["Zn", 0.4915, 0.9467, 0.5086], ["Sr", 0.3957, 0.009, 0.2866], ["O", 0.792, 0.5084, 0.6806], ["O", 0.2519, 0.3229, 0.0868], ["Sr", 0.4726, 0.7573, 0.1697], ["O", 0.8174, 0.3251, 0.2607], ["O", 0.0727, 0.1083, 0.2205], ["Zn", 0.1458, 0.155, 0.3464], ["Zn", 0.3208, 0.5603, 0.3443], ["O", 0.9181, 0.9629, 0.5878], ["Sr", 0.4279, 0.194, 0.7843], ["Zn", 0.4957, 0.5128, 0.142], ["O", 0.84, 0.5165, 0.9164], ["O", 0.0344, 0.211, 0.9752], ["Zn", 0.5965, 0.1279, 0.5019], ["Zn", 0.872, 0.5901, 0.7857], ["O", 0.0469, 0.4104, 0.7102], ["O", 0.7912, 0.7604, 0.5813], ["Sr", 0.9278, 0.3443, 0.8687], ["Zn", 0.188, 0.3277, 0.7308], ["Zn", 0.932, 0.4428, 0.6129], ["O", 0.1781, 0.9622, 0.9479], ["O", 0.4789, 0.595, 0.6899], ["O", 0.8643, 0.3364, 0.5199], ["O", 0.8312, 0.9392, 0.3078]]}, "run_times": ["r²SCAN and HSE06 on the channel in our DFT code, 2 runs (3 to 12 atoms): 10 to 58 s each on 16 vCPUs (AMD EPYC).", "melt, quench and vibrations of the glass with PET-MAD, 6 runs (114 atoms): 1,550 to 1,658 s each on 4 vCPUs (AMD EPYC).", "r²SCAN relaxation of the glass in our DFT code, 6 runs (114 atoms): 339 to 932 s each on 16 vCPUs (AMD EPYC).", "levels of the glass in our DFT code, once with HSE06 and twice with dielectric-dependent PBE0, 6 runs (114 atoms): 404 to 827 s each on 16 vCPUs (AMD EPYC, Intel Xeon).", "melt and quench of the film with PET-MAD, 16 runs (146 atoms): 1,194 to 2,770 s each on 4 vCPUs (AMD EPYC, Intel Xeon).", "relaxation of the sheet on the film with PET-MAD and D3, 16 runs (182 atoms): 185 to 622 s each on 4 vCPUs (AMD EPYC, Intel Xeon).", "r²SCAN+rVV10 relaxation of the stack in our DFT code, 16 runs (182 atoms): 108 to 421 s each on 16 vCPUs (AMD EPYC, Intel Xeon)."]}